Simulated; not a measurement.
{"formula": "Al2Si4O11", "space_group": "P-1", "property": "point defect", "of": {"defect": "O vacancy", "site": ["O", "1a", 0, 0, 0]}, "method": {"name": "DD-RSH-CAM supercell at one k-point, with the atoms held where r²SCAN+rVV10 left them after a search in PBEsol, and corrected for its size", "program": "VASP 6.6.1, with our DFT code for the band gap and the permittivities, and pydefect 0.10.1 for the correction", "known_error": "Seven anion vacancies' levels were 0.2 eV from measured ones on average."}, "notes": ["The remaining notes are on the crystal's structure and ground state.", "The gap in r²SCAN+rVV10 is typically 20 to 30% too narrow, by our tests."], "caution": "Some of these results are doubtful; see the notes after them.", "values": {"host_band_gap_eV": 9.13, "stable_charges": [2, 1, 0, -1], "transition_levels": [{"charges": "+2/+1", "above_valence_band_eV": 4.17, "below_conduction_band_eV": 4.97}, {"charges": "+1/0", "above_valence_band_eV": 4.31, "below_conduction_band_eV": 4.82}, {"charges": "0/-1", "above_valence_band_eV": 8.4, "below_conduction_band_eV": 0.73}]}, "structure": {"cell": {"a": 5.182, "b": 5.189, "c": 9.364, "alpha": 85.86, "beta": 79.27, "gamma": 61.36}, "sites": [["Al", "2i", 0.1879, 0.1873, -0.0002], ["Si", "2i", 0.2324, 0.5103, 0.7021], ["Si", "2i", 0.4129, 0.137, 0.2993], ["O", "1a", 0, 0, 0], ["O", "2i", 0.0613, 0.2812, 0.3687], ["O", "2i", 0.1163, 0.4895, 0.8749], ["O", "2i", 0.3998, 0.1813, 0.6319], ["O", "2i", 0.461, 0.6432, 0.6755], ["O", "2i", 0.449, 0.0757, 0.1259]], "relaxed_in": "r²SCAN+rVV10", "starting_structure": "a measured one from the Crystallography Open Database"}, "ground_state": {"method": "r²SCAN+rVV10", "program": "our DFT code", "energy_above_hull_meV_per_atom": 56, "magnetic_order": "none"}, "notes_on_the_results": {"notes": ["Charges from +2 to −2 were calculated, in a supercell of 68 atoms whose images lie 10.4 Å apart. There, at one mean-value k-point, away from Γ, VASP relaxed 14 defect structures with PBEsol, and then, with r²SCAN+rVV10, the best at each charge that the defect held. A relaxation stops, often at its first step in the second functional, once it is predicted to gain under 4 meV more in the first or 8 meV in the second, and that gain is counted. One that runs out of steps may have up to 50 meV left. The size correction (after Kumagai and Oba) uses a static permittivity of 4.1 to 5.8 by axis. Of three sites it is on the one that is lowest at a charge of +2, by 0.53 and 3.58 eV in PBEsol. Its other charges were started only there, and on another site its levels may differ. Of the six sites that O has, only three were calculated.", "VASP then ran DD-RSH-CAM on five of the defect's structures and on the perfect cell, with the atoms held. Those are the states that were stable in r²SCAN or might become so, and the hybrid hasn't tested any other charge. The valence-band top is the perfect cell's highest level, moved by r²SCAN's step from its k-point to the true top, and the gap of 9.1 eV is DD-RSH-CAM's by our DFT code. DD-RSH-CAM's share of exact exchange falls from 100% at short range to 42% at long range, which is the inverse of the crystal's electronic permittivity, and is half way between at 0.3 Å.", "As the Fermi level rises through the gap, the defect's charge goes from +2 to +1, then 0, then −1. (+2/+1) lies 4.17 eV above the valence-band top and 4.97 eV below the conduction-band bottom. (+1/0) lies 4.31 eV above the valence-band top and 4.82 eV below the conduction-band bottom. (0/−1) lies 8.40 eV above the valence-band top and 0.73 eV below the conduction-band bottom.", "Counting from the valence-band top, the study from r²SCAN+rVV10's energies, in HSE06's gap of 6.1 eV, has (+2/+1) at 1.80 eV; (+1/0) at 2.23 eV; (0/−1) at 6.09 eV. That puts (+2/+1) 4.32 eV, (+1/0) 3.89 eV and (0/−1) 0.02 eV below HSE06's conduction-band bottom.", "At a charge of +2, its 2 nearest Al (at first 1.67 Å away) move about 0.55 Å outwards. At a charge of +1, with one unpaired electron and 54% of the atoms' spin on two Al, its 2 nearest Al (at first 1.67 Å away) move by under 0.05 Å on average. At a charge of 0, its 2 nearest Al (at first 1.67 Å away) move about 0.3 Å inwards. At a charge of −1, with one unpaired electron and 62% of the atoms' spin on two Al and four O, its 2 nearest Al (at first 1.67 Å away) move about 0.4 Å inwards.", "At a charge of +1, DD-RSH-CAM leaves a force of 0.9 eV/Å, net of any in the perfect cell, on an atom, so that state might gain up to some tenths of an eV by relaxing.", "The charge +1 is stable by only 0.07 eV, which is within this method's error, so it may not be stable at all. In our tests on nine oxides of Zn, Cd or main-group metals, DD-RSH-CAM's gap was always wider than the measured one, by 0.7 eV on average. So this gap may be too wide, and levels may lie nearer one edge or both than is given."]}, "run_times": {"this_property": ["Our DFT code, r²SCAN DFPT permittivity and Born charges with their ground state (17 atoms, 60 k-points, further k-points of its own for the field's response): 35 s on 16 vCPUs (Intel Xeon).", "Our DFT code, RPA@r²SCAN dielectric matrix at one q-point with its ground state (17 atoms, 4 k-points, 905 empty bands, 150 eV screening cutoff): 14 s on 16 vCPUs (AMD EPYC).", "Our DFT code, DD-RSH-CAM single point (17 atoms, 30 k-points): 57 s on 16 vCPUs (Intel Xeon).", "Our DFT code, DD-RSH-CAM's screened stand-in single point with band energies (17 atoms, 30 k-points, bands at 1 k-point): 67 s on 16 vCPUs (AMD EPYC).", "Our DFT code, r²SCAN single point (17 atoms, 60 k-points): 8 s on 4 vCPUs (AMD EPYC).", "Our DFT code, r²SCAN single point (17 atoms, 196 k-points): 7 s on 16 vCPUs (AMD EPYC).", "Our DFT code, r²SCAN single point with band energies, 2 runs (17 atoms): 7 s (60 k-points, bands at 132 k-points) and 7 s (108 k-points, bands at 4 k-points) on 16 vCPUs (AMD EPYC).", "Our DFT code, r²SCAN single point with band energies (17 atoms, 60 k-points, bands at 7 k-points): 7 s on 4 vCPUs (AMD EPYC).", "Our DFT code, HSE06 single point with band energies (17 atoms, 30 k-points, bands at 1 k-point): 54 s on 16 vCPUs (AMD EPYC).", "Our DFT code, r²SCAN DFPT Γ-point phonons, permittivity and Born charges with their ground state (17 atoms, 60 k-points, further k-points of its own for the field's response): 27 s on 16 vCPUs (AMD EPYC).", "pydefect, finite-size charge corrections, 19 runs: 1 to 3 s each on 4 vCPUs (AMD EPYC), summing to 41 s.", "Its runs, timed or not, include those on the perfect crystal, and the semilocal search for the defect's structures."]}}